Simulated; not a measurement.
{"formula": "VFeCoGe", "space_group": "F-43m", "property": "Bader charges", "method": {"name": "r²SCAN, with Bader's analysis of the density", "program": "our DFT code", "known_error": "In our tests on over 100 crystals, our DFT code's and VASP's mean charges of an element differed by 0.01 e in the median, and by about 0.3 e at most, in perchlorates, where our DFT code's match a calculation with all the electrons."}, "notes": ["A Bader charge is not an oxidation state: in a salt it's usually smaller, and in an alloy it also counts how the atoms share the space.", "Our own script averages the atoms' charges, and gives any maximum of the density on a bond between two like atoms of a non-metal or metalloid to those atoms.", "Electrons between the atoms, as in an electride, count as an atom's unless the density has a maximum there.", "The remaining notes are on the crystal's structure and ground state.", "r²SCAN puts the magnetic metals Cr, Fe and Co too low in energy beside many of their compounds, so one that has been made can seem unstable, most of all where that element is among its competing phases.", "r²SCAN can give a metal moments that are too large, or that the real one lacks, and can choose the wrong order."], "values": {"mean_charges_e": {"V": 1.02, "Fe": -0.33, "Co": -0.35, "Ge": -0.34}, "mean_basin_volumes_Å3": {"V": 9.4, "Fe": 11.8, "Co": 11.6, "Ge": 13.9}}, "structure": {"cell": {"a": 5.714}, "sites": [["V", "4a", 0, 0, 0], ["Fe", "4c", 0.25, 0.25, 0.25], ["Co", "4d", 0.75, 0.75, 0.75], ["Ge", "4b", 0.5, 0.5, 0.5]], "relaxed_in": "r²SCAN", "starting_structure": "a calculated one from the Materials Project"}, "ground_state": {"method": "r²SCAN", "program": "our DFT code", "energy_above_hull_meV_per_atom": 112, "magnetic_order": "ferromagnetic"}, "run_times": {"this_property": ["Our DFT code, r²SCAN single point with Bader charges (4 atoms, 6,912 k-points, spin-polarised): 1.7 min on 4 vCPUs (AMD EPYC)."]}}